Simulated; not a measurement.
{"material": "amorphous Sc₀.₇Ca₀.₃O₁.₃₅ on Si", "family": "amorphous insulators on silicon, germanium and other cubic channels", "design": {"channel": "Si", "host": "Sc", "guest": "Ca", "share": 0.3, "nitrogen": 0}, "what": "one cell of amorphous Sc₀.₇Ca₀.₃O₁.₃₅", "formula": "Ca14Sc32O62", "method": "Quenched from the melt with the learned potential PET-MAD, which also gave the vibrations, and relaxed with its cell in r²SCAN (our DFT code). The gap with vibrations is from one snapshot, so its difference from the gap at rest is noisy. A gap is at Γ. It passes over one filled level for every 20 anions, and up to as many empty ones that are spread over fewer than ten atoms. Our DFT code is version 0.2.0, and VASP is version 6.6.1, in our patched build r10. PET-MAD gives forces in two ways, as the gradient of its energy and by a quicker direct prediction, which needn't agree with it. This cell was quenched with the gradient, and the glasses in the method's own check against measurements with the direct forces. The optical permittivity is from r²SCAN in VASP.", "check_against_measurements": {"summary": "This method failed its check, against internal photoemission from one group on 12 channels and photoemission from seven groups on silicon. Between channels, a change in the insulator's conduction edge over the channel's valence edge was 0.68 eV off (root mean square), where 0.5 was allowed and predicting no change gives 0.70. A change of insulator was 0.69 eV off for electrons, against 0.64, and 0.87 for holes, against 0.92. Without silica, both were about twice as far off as predicting no change. Against internal photoemission, the conduction edges of insulators other than silica lay 0.5 eV too low on silicon, on average, and 0.5 eV too high on germanium. Barriers for holes were 0.7 eV too high on average, and Al₂O₃'s and HfO₂'s on silicon 0.9 to 2.3 eV too high. Nine of the alloy channels weren't compared, SiGe among them. The channel's gap, which the barrier for electrons subtracts, is unchecked, as are the density, the permittivity and the bonds.", "properties": {}}, "caveats": ["By our own rule, a cell is partly crystallised if its cations' strongest Bragg peak is over half a perfect crystal's. Glassy ones have 0.15 to 0.4 of it, and some lie between.", "The hybrid's gaps of these glasses can miss those of real films by about 2 eV either way. Silica's is 9.9 eV against a measured 8.9 (Afanas'ev and Stesmans, 2000)."], "quench_ps": 13.8, "partly_crystallised": false, "density_g_cm3": 3.382, "optical_permittivity_zz": 3.812, "gap_ev": {"r2scan": 4.236, "hse06": 5.34, "dielectric_dependent_pbe0": 6.202, "dielectric_dependent_pbe0_with_vibrations": 5.979}, "cations": {"Ca": {"anions_around": 6.143, "median_bond_angstrom": 2.38}, "Sc": {"anions_around": 5.375, "median_bond_angstrom": 2.088}}, "largest_force_left_ev_angstrom": 0.021, "structure_from_learned_potential": {"lattice_angstrom": [[11.364, 0.0, 0.0], [0.0, 11.364, 0.0], [0.0, 0.0, 11.364]], "sites_fractional": [["Ca", 0.763, 0.1961, 0.6414], ["O", 0.4447, 0.4598, 0.8512], ["O", 0.9438, 0.3736, 0.2627], ["Ca", 0.1253, 0.2524, 0.1042], ["Sc", 0.2381, 0.7359, 0.319], ["O", 0.9562, 0.2076, 0.6787], ["O", 0.1504, 0.8703, 0.1104], ["Sc", 0.4749, 0.0924, 0.0237], ["O", 0.6251, 0.1569, 0.44], ["O", 0.7755, 0.5778, 0.8017], ["O", 0.3222, 0.1034, 0.3479], ["O", 0.8673, 0.2917, 0.4724], ["O", 0.6365, 0.0224, 0.6767], ["O", 0.9802, 0.5194, 0.4897], ["Sc", 0.8838, 0.4545, 0.1149], ["Ca", 0.3373, 0.3822, 0.6932], ["Sc", 0.9744, 0.9358, 0.3045], ["O", 0.7312, 0.1955, 0.1603], ["Ca", 0.5456, 0.8151, 0.0735], ["Sc", 0.526, 0.8862, 0.63], ["O", 0.313, 0.1909, 0.069], ["Ca", 0.6412, 0.4005, 0.8412], ["Sc", 0.8025, 0.2425, 0.0044], ["Sc", 0.5063, 0.0615, 0.3467], ["Sc", 0.5227, 0.7984, 0.3548], ["O", 0.6671, 0.3837, 0.3612], ["O", 0.2064, 0.416, 0.53], ["Sc", 0.2669, 0.2562, 0.4459], ["O", 0.4984, 0.1485, 0.1953], ["O", 0.3665, 0.84, 0.2336], ["O", 0.9149, 0.9571, 0.7336], ["O", 0.8524, 0.8001, 0.3622], ["Sc", 0.7529, 0.0194, 0.1492], ["Ca", 0.0112, 0.1981, 0.3377], ["O", 0.7457, 0.2167, 0.8451], ["Sc", 0.2803, 0.801, 0.0094], ["O", 0.3964, 0.9937, 0.7025], ["O", 0.733, 0.4122, 0.0365], ["O", 0.6275, 0.9965, 0.0182], ["Sc", 0.0178, 0.3316, 0.5739], ["Ca", 0.1106, 0.4963, 0.9023], ["O", 0.5986, 0.6942, 0.2341], ["Ca", 0.106, 0.4867, 0.3225], ["Sc", 0.7469, 0.2246, 0.3311], ["Sc", 0.5437, 0.3287, 0.4964], ["Sc", 0.7717, 0.7341, 0.2208], ["O", 0.0711, 0.6841, 0.271], ["Sc", 0.2385, 0.9872, 0.2305], ["O", 0.1154, 0.1826, 0.5097], ["O", 0.0117, 0.4527, 0.7108], ["Sc", 0.5804, 0.6295, 0.5659], ["Sc", 0.4999, 0.1458, 0.7066], ["Ca", 0.0045, 0.7417, 0.4661], ["O", 0.1921, 0.3005, 0.2865], ["Sc", 0.8356, 0.6837, 0.9288], ["O", 0.8688, 0.0709, 0.0098], ["O", 0.4567, 0.934, 0.4687], ["O", 0.7433, 0.5488, 0.5442], ["O", 0.9008, 0.8745, 0.1526], ["O", 0.628, 0.9378, 0.2779], ["O", 0.2937, 0.5671, 0.2716], ["O", 0.8065, 0.5623, 0.2436], ["O", 0.2051, 0.6548, 0.4786], ["O", 0.2218, 0.8199, 0.8472], ["O", 0.0039, 0.6979, 0.6683], ["O", 0.96, 0.9603, 0.4831], ["O", 0.4723, 0.4803, 0.5698], ["O", 0.152, 0.9651, 0.6784], ["O", 0.4632, 0.1943, 0.8744], ["O", 0.8477, 0.0684, 0.3112], ["Sc", 0.2665, 0.9876, 0.827], ["O", 0.1614, 0.8986, 0.3618], ["Sc", 0.0146, 0.9748, 0.033], ["Sc", 0.4004, 0.6267, 0.8183], ["Sc", 0.0451, 0.843, 0.7733], ["O", 0.4084, 0.358, 0.3772], ["O", 0.1874, 0.6486, 0.0384], ["Sc", 0.3484, 0.3245, 0.949], ["Sc", 0.3261, 0.5452, 0.1006], ["O", 0.2222, 0.4187, 0.0459], ["O", 0.3913, 0.217, 0.5766], ["O", 0.4523, 0.6647, 0.439], ["O", 0.3758, 0.9522, 0.9826], ["O", 0.1192, 0.0516, 0.9142], ["O", 0.0744, 0.0678, 0.1966], ["O", 0.2171, 0.3106, 0.8341], ["Ca", 0.7561, 0.9418, 0.4595], ["Sc", 0.377, 0.2774, 0.2131], ["O", 0.9651, 0.3242, 0.0036], ["O", 0.5058, 0.7176, 0.7072], ["Sc", 0.8269, 0.4679, 0.4007], ["O", 0.4144, 0.6784, 0.9913], ["Ca", 0.0427, 0.2212, 0.8478], ["O", 0.951, 0.5877, 0.0225], ["Sc", 0.0434, 0.7228, 0.1022], ["Ca", 0.7565, 0.0096, 0.8523], ["Sc", 0.3518, 0.5252, 0.4419], ["Ca", 0.6144, 0.4882, 0.1902], ["O", 0.4451, 0.4075, 0.1121], ["O", 0.2476, 0.5678, 0.7494], ["O", 0.9718, 0.8096, 0.9328], ["O", 0.7261, 0.7435, 0.0391], ["Ca", 0.2778, 0.9962, 0.525], ["Sc", 0.8755, 0.565, 0.6623], ["O", 0.5991, 0.2938, 0.6623], ["Sc", 0.0137, 0.0502, 0.6162], ["Sc", 0.1353, 0.5683, 0.6183], ["O", 0.6329, 0.7937, 0.5143]]}, "structure_after_r2scan": {"lattice_angstrom": [[11.338, -0.113, -0.015], [-0.113, 11.341, -0.348], [-0.015, -0.348, 11.435]], "sites_fractional": [["Ca", 0.7681, 0.1801, 0.6621], ["O", 0.4526, 0.4439, 0.8483], ["O", 0.9522, 0.3827, 0.2529], ["Ca", 0.1311, 0.2378, 0.0866], ["Sc", 0.2488, 0.7298, 0.3343], ["O", 0.9568, 0.2353, 0.6686], ["O", 0.1568, 0.8639, 0.0963], ["Sc", 0.4698, 0.0855, 0.0216], ["O", 0.6187, 0.1533, 0.442], ["O", 0.7788, 0.5796, 0.8021], ["O", 0.3166, 0.0915, 0.3558], ["O", 0.8733, 0.3004, 0.4571], ["O", 0.634, 0.0191, 0.6826], ["O", 0.9857, 0.5242, 0.4888], ["Sc", 0.8905, 0.4614, 0.1119], ["Ca", 0.3243, 0.378, 0.6926], ["Sc", 0.9686, 0.9375, 0.3079], ["O", 0.7228, 0.1994, 0.1707], ["Ca", 0.5366, 0.8116, 0.0799], ["Sc", 0.5237, 0.883, 0.6332], ["O", 0.3184, 0.1897, 0.0602], ["Ca", 0.6537, 0.3971, 0.8464], ["Sc", 0.8038, 0.2393, 0.0167], ["Sc", 0.4983, 0.0523, 0.3463], ["Sc", 0.5252, 0.7917, 0.3578], ["O", 0.6659, 0.3846, 0.3726], ["O", 0.2086, 0.4219, 0.5277], ["Sc", 0.2676, 0.2509, 0.4387], ["O", 0.4879, 0.1371, 0.1979], ["O", 0.37, 0.8384, 0.2506], ["O", 0.9119, 0.011, 0.7296], ["O", 0.848, 0.8031, 0.3549], ["Sc", 0.7366, 0.0255, 0.1537], ["Ca", 0.0077, 0.2078, 0.3201], ["O", 0.7529, 0.2074, 0.8565], ["Sc", 0.2678, 0.79, 0.9769], ["O", 0.3915, 0.9907, 0.7046], ["O", 0.7366, 0.4084, 0.0404], ["O", 0.6212, 0.9913, 0.0188], ["Sc", 0.0208, 0.3499, 0.5654], ["Ca", 0.1116, 0.4852, 0.9034], ["O", 0.5941, 0.6845, 0.2304], ["Ca", 0.1163, 0.4797, 0.323], ["Sc", 0.7422, 0.2247, 0.3441], ["Sc", 0.5441, 0.3246, 0.5072], ["Sc", 0.768, 0.7286, 0.2143], ["O", 0.083, 0.6676, 0.2773], ["Sc", 0.2342, 0.9725, 0.2343], ["O", 0.1077, 0.194, 0.494], ["O", 0.0212, 0.4771, 0.7084], ["Sc", 0.5888, 0.6309, 0.5646], ["Sc", 0.499, 0.1429, 0.7065], ["Ca", 0.0004, 0.7398, 0.4578], ["O", 0.1995, 0.2915, 0.2778], ["Sc", 0.8347, 0.6932, 0.9323], ["O", 0.8636, 0.0651, 0.0291], ["O", 0.4588, 0.9321, 0.4733], ["O", 0.7534, 0.5613, 0.5412], ["O", 0.9233, 0.8457, 0.1497], ["O", 0.6244, 0.932, 0.2759], ["O", 0.301, 0.5621, 0.2746], ["O", 0.8054, 0.5611, 0.2444], ["O", 0.2156, 0.6618, 0.4893], ["O", 0.1913, 0.8375, 0.8327], ["O", 0.0024, 0.7182, 0.6596], ["O", 0.9565, 0.9561, 0.4873], ["O", 0.4749, 0.4815, 0.5796], ["O", 0.1474, 0.0033, 0.6834], ["O", 0.4617, 0.1827, 0.8746], ["O", 0.8436, 0.0669, 0.3122], ["Sc", 0.2601, 0.0017, 0.8331], ["O", 0.1525, 0.8879, 0.359], ["Sc", 0.0101, 0.9661, 0.0374], ["Sc", 0.4245, 0.61, 0.8126], ["Sc", 0.0276, 0.8754, 0.7598], ["O", 0.4119, 0.3519, 0.3806], ["O", 0.1892, 0.6405, 0.0332], ["Sc", 0.3532, 0.3197, 0.9453], ["Sc", 0.3292, 0.5467, 0.1001], ["O", 0.2261, 0.4142, 0.046], ["O", 0.3891, 0.2148, 0.577], ["O", 0.4579, 0.6594, 0.4422], ["O", 0.368, 0.9436, 0.9758], ["O", 0.114, 0.0604, 0.9328], ["O", 0.0734, 0.0564, 0.2006], ["O", 0.2128, 0.3006, 0.8337], ["Ca", 0.7514, 0.9435, 0.4592], ["Sc", 0.3782, 0.2793, 0.2088], ["O", 0.9669, 0.3219, 0.0011], ["O", 0.5187, 0.7189, 0.7093], ["Sc", 0.8317, 0.4711, 0.3976], ["O", 0.4123, 0.6763, 0.9798], ["Ca", 0.0253, 0.2023, 0.841], ["O", 0.9496, 0.5983, 0.022], ["Sc", 0.0538, 0.7162, 0.1207], ["Ca", 0.7587, 0.9962, 0.8607], ["Sc", 0.3567, 0.5196, 0.4478], ["Ca", 0.6168, 0.4775, 0.198], ["O", 0.4476, 0.406, 0.1097], ["O", 0.2602, 0.5712, 0.7557], ["O", 0.9308, 0.8412, 0.9008], ["O", 0.7179, 0.7469, 0.0407], ["Ca", 0.2828, 0.9991, 0.5324], ["Sc", 0.8811, 0.5782, 0.663], ["O", 0.6073, 0.2877, 0.6679], ["Sc", 0.0173, 0.0755, 0.5997], ["Sc", 0.143, 0.5886, 0.6286], ["O", 0.6352, 0.7949, 0.5137]]}, "run_times": ["r²SCAN and HSE06 on the channel's crystal in our DFT code (8 atoms): 26 s on 16 vCPUs (Intel Xeon).", "melt and quench of the insulator on the channel with PET-MAD, 10 runs (224 atoms): 465 to 1,278 s each on 16 vCPUs (AMD EPYC, Intel Xeon).", "r²SCAN relaxation of the stack in our DFT code, 10 runs (224 atoms): 118 to 238 s each on 16 vCPUs (AMD EPYC, Intel Xeon).", "melt, quench and vibrations of the glass with PET-MAD, on its energy's gradient, 6 runs (108 atoms): 5,181 to 5,277 s each on 4 vCPUs (AMD EPYC).", "r²SCAN relaxation of the glass in our DFT code, 6 runs (108 atoms): 144 to 1,000 s each on 16 vCPUs (AMD EPYC, Intel Xeon).", "levels of the glass in our DFT code, once with HSE06 and twice with dielectric-dependent PBE0, 6 runs (108 atoms): 288 to 733 s each on 16 vCPUs (AMD EPYC, Intel Xeon)."]}